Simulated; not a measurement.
{"series": "Loss of SiH3 from MMe3(SiH3) as a radical, in the gas", "what_changes": "the central atom, M", "about": "These values are gathered from the members' own records, and the series may have further members that aren't given here. A pair of members is compared in the methods that have both. The methods disagree on it if two put it in opposite orders, each by more than any stated margin, and it's otherwise too close to tell if one is within that margin. Signs are counted likewise. A percentage is null where the mean size is within the margin. Agreement between methods doesn't show that they're right.", "quantities": [{"quantity": "the reaction's enthalpy at 298 K, in kJ/mol", "methods_and_checks": ["Single points, in Gaussian bases, on PBE0-D3(BJ) structures, with shared vibrational and spin–orbit terms. CCSD(T) is in a triple-zeta basis, with MP2's correction to quadruple zeta. A member may never have been made. The check that follows covers only the members that are marked as within it. On 36 measured main-group bond enthalpies (nearly all to H, halogens or alkyls, and none of them to Ga or In), ωB97M-V is off by a mean of 10 kJ/mol (3.1%), and passes the marks that were set beforehand."], "members": [{"member": "SiMe3(SiH3)", "note": "It's within the check.", "ωB97M-V": 333.3, "PBE0-D3(BJ)": 317.0, "r²SCAN-D4": 303.3, "ωB97M(2)": 329.4, "CCSD(T)": 325.8}, {"member": "GeMe3(SiH3)", "note": "It's within the check.", "ωB97M-V": 307.1, "PBE0-D3(BJ)": 300.6, "r²SCAN-D4": 288.3, "ωB97M(2)": 311.6, "CCSD(T)": 309.8}, {"member": "SnMe3(SiH3)", "note": "It's within the check.", "ωB97M-V": 281.2, "PBE0-D3(BJ)": 274.2, "r²SCAN-D4": 259.5, "ωB97M(2)": 283.6, "CCSD(T)": 280.7}], "agreement": {"margin": 4.0, "all methods": {"on_each_member's_sign": {"agree": 3, "disagree": 0}, "on_each_pair's_order": {"agree": 3, "disagree": 0}}, "PBE0-D3(BJ) against ωB97M-V": {"on_each_member's_sign": {"agree": 3, "disagree": 0}, "on_each_pair's_order": {"agree": 3, "disagree": 0}, "mean_difference": -9.93, "mean_absolute_difference_as_percent_of_the_mean_size": 3.2, "mean_absolute_difference_in_changes_between_members_as_percent_of_their_mean_size": 18.8}, "r²SCAN-D4 against ωB97M-V": {"on_each_member's_sign": {"agree": 3, "disagree": 0}, "on_each_pair's_order": {"agree": 3, "disagree": 0}, "mean_difference": -23.5, "mean_absolute_difference_as_percent_of_the_mean_size": 7.6, "mean_absolute_difference_in_changes_between_members_as_percent_of_their_mean_size": 21.5}, "ωB97M(2) against ωB97M-V": {"on_each_member's_sign": {"agree": 3, "disagree": 0}, "on_each_pair's_order": {"agree": 3, "disagree": 0}, "mean_difference": 1.0, "mean_absolute_difference_as_percent_of_the_mean_size": 1.2, "mean_absolute_difference_in_changes_between_members_as_percent_of_their_mean_size": 16.1}, "CCSD(T) against ωB97M-V": {"on_each_member's_sign": {"agree": 3, "disagree": 0}, "on_each_pair's_order": {"agree": 3, "disagree": 0}, "mean_difference": -1.77, "mean_absolute_difference_as_percent_of_the_mean_size": 1.2, "mean_absolute_difference_in_changes_between_members_as_percent_of_their_mean_size": 19.6}}}, {"quantity": "the length of the bond that breaks, in Å", "methods_and_checks": ["Relaxed in PBE0-D3(BJ), in the DFT code. On 33 measured gas-phase bond lengths, PBE0-D3(BJ) is off by a mean of 0.009 Å (0.5%), and passes the marks that were set beforehand."], "members": [{"member": "SiMe3(SiH3)", "PBE0-D3(BJ)": 2.347}, {"member": "GeMe3(SiH3)", "PBE0-D3(BJ)": 2.381}, {"member": "SnMe3(SiH3)", "PBE0-D3(BJ)": 2.573}]}]}